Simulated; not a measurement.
{"material": "amorphous Sb₃₈Ge₁₉Ag₁₃Te₃₀", "nominal_atomic_percent": {"Ag": 13.0, "Ge": 19.0, "Sb": 38.0, "Te": 30.0}, "how_its_cells_were_made": "The learned potential PET-MAD-S 1.6 cooled 6 melts of about 100 atoms (starting temperature 1000 to 1100 K) at 7.8 to 8.5 K/ps, under 1 GPa and with its pressure corrected to DFT's, to 45% of their starting temperature, and then to 300 K in a few ps. VASP, in r²SCAN+rVV10 without spin, then relaxed each glass's atoms and volume at 0 K. The melts were cooled under a load, which was chosen to bring six trial glasses near their measured densities. So fast a quench leaves more disorder than a real glass has, and the composition may really crystallise or unmix.", "cell": "Number 5 of 6. One cell's values scatter about the glass's.", "atoms_in_the_cell": {"Ag": 13, "Ge": 19, "Sb": 37, "Te": 29}, "structure": {"method": "A learned potential's quench, last relaxed in r²SCAN+rVV10 by our DFT code.", "cubic_cell_side_angstrom": 14.231, "positions_angstrom": {"Ag": [[14.1, 7.0, 5.89], [10.84, 6.45, 3.28], [2.66, 0.25, 0.65], [2.58, 3.67, 6.78], [9.46, 1.19, 11.77], [11.45, 4.49, 13.95], [10.15, 11.01, 8.86], [1.26, 4.39, 1.83], [9.13, 8.48, 4.29], [7.62, 6.48, 5.98], [4.02, 8.77, 2.54], [5.6, 11.84, 10.45], [11.15, 11.44, 4.55]], "Ge": [[3.36, 5.23, 3.86], [13.51, 4.81, 9.13], [14.09, 8.68, 9.57], [12.0, 13.24, 2.71], [6.53, 4.75, 2.77], [1.82, 4.97, 8.77], [7.92, 12.17, 9.46], [5.2, 0.07, 4.09], [8.9, 13.22, 2.66], [12.08, 2.96, 10.11], [6.91, 12.35, 7.17], [7.06, 2.32, 7.08], [9.04, 10.82, 13.45], [11.56, 13.92, 0.21], [12.82, 9.71, 2.09], [14.06, 11.77, 2.77], [2.92, 9.79, 0.52], [5.83, 0.23, 6.48], [13.33, 7.95, 0.44]], "Sb": [[11.32, 13.55, 8.81], [2.35, 12.52, 11.35], [3.5, 2.07, 3.65], [4.52, 12.09, 2.7], [13.84, 1.74, 6.35], [3.33, 11.69, 8.78], [2.36, 2.42, 12.09], [5.52, 3.65, 10.64], [6.27, 9.01, 8.9], [5.22, 0.59, 10.65], [3.01, 5.09, 11.24], [12.58, 1.62, 3.1], [8.92, 1.88, 5.09], [6.31, 2.76, 13.26], [12.61, 13.26, 6.28], [1.55, 7.8, 13.45], [0.42, 11.53, 7.32], [12.44, 0.88, 11.84], [10.48, 7.19, 8.7], [5.88, 6.92, 12.88], [1.7, 11.23, 4.7], [11.04, 7.46, 13.29], [14.06, 13.6, 9.99], [13.92, 3.02, 13.06], [6.87, 9.4, 0.16], [4.54, 10.86, 12.83], [10.29, 10.53, 1.63], [10.55, 9.78, 11.5], [1.17, 1.69, 8.82], [3.68, 0.22, 8.18], [0.83, 10.07, 11.64], [3.99, 7.53, 5.17], [0.54, 1.84, 1.25], [3.68, 2.98, 0.4], [9.25, 7.92, 1.32], [12.39, 9.73, 7.84], [8.19, 5.23, 9.4]], "Te": [[3.99, 8.58, 10.96], [8.87, 4.76, 4.26], [10.99, 2.12, 7.85], [12.99, 5.69, 1.72], [8.84, 8.92, 7.11], [10.61, 2.1, 1.13], [12.08, 8.79, 4.46], [9.0, 12.97, 5.54], [1.56, 0.3, 4.75], [6.36, 7.48, 3.44], [1.51, 8.48, 3.93], [13.18, 6.63, 10.96], [8.07, 7.47, 11.16], [3.37, 6.05, 0.98], [7.18, 11.13, 2.95], [7.86, 0.65, 9.56], [5.04, 3.57, 5.58], [5.18, 13.49, 0.32], [7.65, 5.02, 0.2], [1.68, 7.57, 8.03], [11.96, 5.48, 7.0], [0.88, 4.57, 4.75], [5.75, 6.35, 8.0], [1.38, 11.99, 0.63], [5.46, 10.34, 6.32], [8.95, 13.46, 13.69], [12.66, 11.39, 12.48], [10.08, 3.91, 11.57], [7.2, 1.25, 2.83]]}}, "density": {"method": "The volume that VASP's r²SCAN+rVV10 gave after the learned potential's quench.", "known_error": "It was about 4% under the measured density in 32 chalcogenide glasses and films.", "g_per_cm3": 6.33}, "thermal_conductivity": {"method": "Calculated by the harmonic theory of Allen and Feldman, in r²SCAN+rVV10 without spin, by our plane-wave PAW DFT code. That relaxed the cell's atoms again at its volume, to 0.003 eV/Å, and found its force constants by perturbation theory, at 420 eV and Γ. They were interpolated to 4×4×4 wavevectors. The long-ranged forces of the Born charges are left out in this cell, where the filled and empty levels at that k-point, which may be a defect's, lie within 0.5 eV, and the levels there are smeared by 0.05 eV. A mode's diffusivity sums its couplings to the others by the heat flux, and we gave that sum's delta function a Gaussian's standard deviation of 0.31 meV, which is four spacings of the lower half of the modes. The modes have Bose–Einstein statistics, and the structure is frozen at every temperature. Anharmonicity, the long free paths of sound waves, any electrons' heat and a film's interfaces are left out.", "known_error": "It usually reads low, and it failed its check on changes. For about 35 chalcogenide glasses and films at room temperature, it gave a median of about 0.75 of the measured value, and 0.6 to 1.15 for eight in ten. Most bulk selenides read about 0.7, as did Ge₂Sb₂Te₅, the best-measured film, while one laboratory's films and two Te-rich glasses mostly read high. It followed the changes among bulk Ge–Ga–Se glasses, but among like tellurides it did worse than assuming none. Other temperatures are unchecked, and many such glasses soften or crystallise below 600 K.", "at_300_k_w_per_m_k": 0.174, "along_x_y_and_z_at_300_k_w_per_m_k": [0.184, 0.18, 0.159], "by_temperature_w_per_m_k": {"100 K": 0.162, "150 K": 0.169, "200 K": 0.172, "250 K": 0.173, "300 K": 0.174, "400 K": 0.175, "500 K": 0.175, "600 K": 0.175}}, "run_times": ["r²SCAN+rVV10 relaxation, perturbation theory and Allen–Feldman sums in our DFT code (98 atoms): 3,536 s on 16 vCPUs (AMD EPYC)."]}